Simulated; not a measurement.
{"formula": "CrMn2Fe", "space_group": "P4/mmm", "property": "optical response and colour of a metal", "method": {"name": "r²SCAN", "program": "dft", "known_error": "In our tests on 21 metals, its reflectance near 633 nm missed the measured one by 4 percentage points in the median, but by 19 to 28 in copper, TiN and AuAl₂, and in an earlier test by 38 in VN."}, "notes": ["The spectrum is that of independent particles, without local fields or spin–orbit coupling. The free electrons' damping isn't calculated, but taken as 0.1 eV. The transitions between bands are smeared by 0.1 eV, and their lifetimes, which would smooth peaks and dips, are left out.", "A reflectance is a flat surface's at normal incidence, and the colour is that of its mirror reflection in daylight. They and ε are means over polarisations. The film is free-standing and has that mean ε, and the sunlight is AM1.5G. The sphere is far smaller than the wavelength, and a value for a range is a mean over photon energy.", "These are the figures of the magnetic order that is given, and can change much with that order. The plasma energy and colour can be far off if the moments are false.", "The lowest plasmon is taken as the first energy at which ε₁ rises through zero with an ε₂ under 2, or under 5 if that zero is sharp. The strongest peak of energy loss can lie far higher. Over 8 eV ε₁ often grazes zero, so the plasmon can be many eV wide, and another zero could have counted. Its energy hasn't been tested against measurement.", "The remaining notes are on the crystal's structure and ground state.", "r²SCAN puts the magnetic metals Cr, Fe and Co too low in energy beside many of their compounds, so one that has been made can seem unstable, most of all where that element is among its competing phases.", "r²SCAN can give a metal moments that are too large, or that the real one lacks, and can choose the wrong order.", "r²SCAN's large moments on Mn made several metals' volumes over 5% too large in our tests."], "values": {"unscreened_plasma_energy_of_free_electrons_eV": 3.52, "least_unscreened_plasma_energy_over_polarisations_eV": 3.08, "polarisation_of_plasmon_and_onset": "along c", "lowest_plasmon_eV": 11.39, "interband_onset_eV": null, "reflectance_percent": {"450 nm": 55, "550 nm": 53, "633 nm": 50, "650 nm": 50}, "permittivity_at_633_nm": {"ε1": 14, "ε2": 22}, "interband_ε2": {"0.5 eV": 32, "0.75 eV": 38, "1 eV": 26, "1.25 eV": 18, "1.5 eV": 20, "2 eV": 22, "3 eV": 23, "5 eV": 8.9}, "colour_CIELAB": {"L*": 78, "a*": -2, "b*": -2, "C*": 3}, "sunlight_absorbed_by_an_opaque_piece_percent": 47, "daylight_through_a_10_nm_film_percent": 17, "width_of_hyperbolic_range_eV": 0.0, "absorption_of_a_small_sphere_in_water_um2_per_um3": {"400 to 700 nm": 8.8, "700 to 1350 nm": 4.7}, "mean_interband_ε2_from_800_to_2500_nm": 27}, "structure": {"cell": {"a": 4.098, "c": 2.966}, "sites": [["Cr", "1a", 0, 0, 0], ["Mn", "2e", 0, 0.5, 0.5], ["Fe", "1c", 0.5, 0.5, 0]], "relaxed_in": "r²SCAN", "starting_structure": "a calculated one from the Alexandria database"}, "ground_state": {"method": "r²SCAN", "program": "dft", "energy_above_hull_meV_per_atom": 52, "magnetic_order": "ferrimagnetic"}, "notes_on_the_results": {"notes": ["The free electrons' plasma energy is 3.52 eV (3.1 across c and 4.3 along c). The plasmon is given for light polarised along c, where the crystal conducts best. That polarisation's ε₁ first rises through zero at 0.76 eV, but with an ε₂ of 33 that is too damped to count as a plasmon. The lowest zero that is sharp, or has little loss, is the plasmon at 11.39 eV.", "Up to 8 eV, the mean ε₂ of the transitions between bands has a local peak of 27 at 2.4 eV. For light polarised along c, the ε₂ of the transitions between bands is already over 1 at 0.3 eV, the lowest energy that is looked at, so no onset is given. A clear window, in which it stays under 1 just above the plasmon, is looked for only where the plasmon lies under 5 eV.", "At 633 nm, depending on the polarisation, it reflects 51% across c and 49% along c, a contrast of 3 points by the unrounded values.", "The absorption of a small sphere of it in water has no strong, clear peak between 0.5 and 5 eV, but rises to 51 μm² per μm³ by 5 eV. The sphere's plasmon needs ε₁ near −3.5 and a small ε₂.", "From 3.16 eV to 3.51 eV, ε₁ is negative for one polarisation and positive for another, and that is the widest of several such stretches. But to count as hyperbolic it has to be larger in size than ε₂ in both, and no such range is 0.05 eV wide. Within that stretch it comes nearest at 3.33 eV, where ε is −1.9 + 20i across c and 1.9 + 20i along c."]}, "run_times": {"this_property": ["r²SCAN single point with independent-particle optics (4 atoms, 4,312 k-points, 2,156-point k-mesh for the optics, 72 bands, k·p interpolation between the k-points, spin-polarised): 1.8 min on 4 vCPUs (AMD EPYC)."]}}